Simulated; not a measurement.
{"fragment": "PO", "formula": "PO", "face": "IrAl(110)", "about": "Part of a survey of atoms and small clusters of C, B, Si and P, some with N or O, which a precursor or co-reactant might leave in the thermal atomic layer deposition of IrAl on itself. The slab was cut from the crystal at rev-vdW-DF2's lattice (a = 3.006 Å), and is 6.5 Å thick, with its lowest 50% of atoms held and Al and Ir outermost. In rev-vdW-DF2 it had the lowest surface energy, by only 1 to 3%, of 8 endings of 5 low-index faces that aren't polar, each in its smallest cell, at chemical potentials midway between those of the film's equilibria with its two neighbouring solids. In rev-vdW-DF2's tests of this slab with Cl, CO and an adatom, a finer k-mesh than the energies' moved an energy of adsorption by up to 0.04 eV (2.2%), a wider cell (where the site was the same) by 0.02 eV (1.0%), and more held layers by 0.08 eV (4.1%), where the percentages are of those energies' mean size.", "method": "Plane-wave PAW DFT. rev-vdW-DF2 made the structures and vibrations, from starts that learned potentials proposed, and r²SCAN+rVV10, optB88-vdW and RPBE are single points on those structures. optB88-vdW is close kin to rev-vdW-DF2, so their agreement shows little, and RPBE has no dispersion, so it binds large fragments too weakly. A star marks what is adsorbed. Each fragment is alone in its cell on a clean face, where a film that grows is crowded and rough. Energies are electronic, with no zero-point energy unless they say so. The slab is Al32Ir32, with its lowest 32 atoms held, in a cell of 1.02 nm² by 22.5 Å, with a dipole correction. Its k-mesh is 2×2 shifted for structures and 3×3 for energies, which are extrapolated from a Gaussian smearing of 0.2 eV. Each energy had a search for lower electronic states. rev-vdW-DF2's also tested for a magnet, and the other methods have spin only where it found one. Free molecules and solids were relaxed in rev-vdW-DF2 too, in cells and meshes of their own, and each method has one cutoff for them and the slab. Atoms count as bonded within 1.22 times the sum of their covalent radii plus 0.1 Å, and hollows of different stacking aren't told apart. Wavenumbers are with the slab held still, so by the reduced mass the stretch of a bond to one of its atoms is too low, by up to about half where that atom is much the lighter.", "search": "The learned potential PET-MAD relaxed 40 starts, which were made by docking it at random sites. It then tried 16 changes to the lowest. Another learned potential relaxed 48 more starts. DFT relaxed 2 of the proposed structures.", "known_errors": ["Against 9 binding energies of H, O and small molecules on Ru, Rh and Ir, derived from measurements, the mean absolute error was 0.33 eV (29% of the mean size) in rev-vdW-DF2, 0.49 (43%) in r²SCAN+rVV10, 0.33 (29%) in optB88-vdW and 0.29 (25%) in RPBE. In rev-vdW-DF2, all of them were too strong. RPBE's error is mostly that of NH₃ and two alkanes, which it binds too weakly or not at all. In rev-vdW-DF2, 7 differences between them of over 0.2 eV (0.61 on average) were 25% off, and 100% had the right sign. So rev-vdW-DF2 missed our pass mark (0.2 eV and 25%, with differences under 50% off and 85% right in sign). Trends between faces are barely tested. No measured case had a halogen, a precursor or a large ligand, or was on Mo or a compound.", "No measured case had B, Si, P, a bare cluster or a C–C scission, and the error in an energy of formation grows with each atom.", "A random 75 early fragments were searched again, about three times as hard and from another seed. In rev-vdW-DF2 that found a state over 0.1 eV lower (3% of a mean formation energy) in 6 of them, by at most 0.8 eV. The larger ones among them had had about 50 to 65 starts on PET-MAD, where later ones have 112."], "first_starts_that_became_something_else_on_PET-MAD": {"O* + P*": 1}, "formation_energy_eV": {"reaction": "H2O(g) + PH3(g) → PO* + 2.5 H2(g)", "rev-vdW-DF2": -1.73, "r²SCAN+rVV10": -1.75, "optB88-vdW": -1.77, "RPBE": -1.05, "range": "0.72 eV, 46% of their mean size (0.04 eV without RPBE)", "signs": "agree"}, "in_rev-vdW-DF2": {"bonded": "O to 1 Al; P to 1 Al and 2 Ir", "bonds_to_the_slab_Å": {"O1–Al(s)": [1.84], "P2–Ir(s)": [2.32, 2.32], "P2–Al(s)": [2.54]}, "own_bonds_Å": {"O1–P2": 1.6}, "bader_charge_e": -0.6, "bader_charges_e": {"O1": -1.51, "P2": 0.9}, "work_function_eV": {"clean": 5.22, "with_it": 5.39}, "d_band_centre_of_the_bonded_atoms_when_clean_eV": -1.69, "largest_move_of_a_slab_atom_Å": 0.48, "poses_and_their_eV_above_it_on_the_structures_mesh": [["O to 1 Al; P to 1 Al and 2 Ir", 0.0], ["P to 2 Al and 2 Ir", 0.18]], "structure_Å": "O1 0.00 0.00 2.08; P2 -1.26 0.89 1.63; Al(s) 0.55 -0.39 0.37; Ir(s) -2.33 -0.16 -0.14; Ir(s) -0.62 2.25 -0.14"}, "run_times": ["a search for a fragment's poses with the learned potential PET-MAD (66 atoms): 85 s on 16 vCPUs (Intel Xeon).", "relaxations with a learned potential, and not DFT (66 atoms): 5 s on one shared H100.", "rev-vdW-DF2 relaxation of a slab, 3 runs (64 to 66 atoms): 18 to 83 s each on 16 vCPUs (AMD EPYC, Intel Xeon).", "rev-vdW-DF2 single point on a slab, with a search for lower electronic states, 3 runs (64 to 66 atoms): 18 to 638 s each on 16 vCPUs (AMD EPYC, Intel Xeon).", "r²SCAN+rVV10 single point on a slab, with a search for lower electronic states, 2 runs (64 to 66 atoms): 67 to 171 s each on 16 vCPUs (AMD EPYC, Intel Xeon).", "optB88-vdW single point on a slab, with a search for lower electronic states, 2 runs (64 to 66 atoms): 24 to 51 s each on 16 vCPUs (AMD EPYC, Intel Xeon).", "RPBE single point on a slab, with a search for lower electronic states, 2 runs (64 to 66 atoms): 18 to 31 s each on 16 vCPUs (AMD EPYC, Intel Xeon).", "rev-vdW-DF2 force constants of an adsorbate by finite differences in the DFT code (66 atoms): 136 s on 16 vCPUs (Intel Xeon)."]}